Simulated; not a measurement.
{"formula": "Ag2CdSiTe2Se2", "space_group": "C2", "property": "point defect", "of": {"defect": "F on Te's site"}, "method": {"name": "r²SCAN+rVV10 supercell at one k-point, searched from several starting structures in PBEsol, corrected for its size, and set against HSE06's band edges", "program": "VASP 6.6.1, with our DFT code for the band edges and the permittivity, and pydefect 0.10.1 for the correction"}, "notes": ["Charges from +1 to −1 were calculated, in a supercell of 48 atoms whose images lie 11.4 Å apart. There, at one mean-value k-point, away from Γ, VASP relaxed twelve defect structures with PBEsol, and then, with r²SCAN+rVV10, the best at each charge that the defect held. A relaxation stops, often at its first step in the second functional, once it is predicted to gain under 4 meV more in the first or 8 meV in the second, and that gain is counted. One that runs out of steps may have up to 50 meV left. The size correction (after Kumagai and Oba) uses a static permittivity of 10.2 to 11.5 by axis.", "Only the nearest neighbours are listed, so longer bonds may be left out.", "The remaining notes are on the crystal's structure and ground state.", "r²SCAN+rVV10 puts Cu's and Ag's filled d levels too high, so such a compound's gap is typically 0.6 to 1.1 eV too narrow, and can close.", "With spin–orbit coupling a gap in r²SCAN+rVV10 is usually too narrow, so it needn't be nearer the real one than the gap without."], "caution": "Some of these results are doubtful; see the notes after them.", "structure": {"cell": {"a": 13.541, "b": 6.044, "c": 6.004, "beta": 114.75}, "sites": [["Ag", "4c", 0.2487, 0, 0.2842], ["Cd", "2a", 0, 0.533, 0], ["Si", "2b", 0, 0.051, 0.5], ["Te", "4c", 0.1277, 0.8039, 0.8387], ["Se", "4c", 0.1102, 0.253, 0.3738]], "relaxed_in": "r²SCAN+rVV10", "starting_structure": "a calculated one from the Open Quantum Materials Database"}, "values": {"host_band_gap_eV": 1.33, "stable_charges": [1, 0], "transition_levels": [{"charges": "+1/0", "above_valence_band_eV": 1.31, "below_conduction_band_eV": 0.01, "kind": "shallow donor"}], "formation_energy_with_fermi_level_at_valence_band_top_eV": {"+1": 0.7, "0": 2.01, "-1": 3.47}, "formation_energy_with_fermi_level_in_mid_gap_eV": 1.36, "growth_for_these_energies": {"favours_the_defect": "most", "chemical_potentials_from_elements_at_0_K_eV": {"F": -4.23, "Te": -0.24}, "in_equilibrium_with": ["the phases into which the crystal would decompose, in its place", "elemental Ag", "solid Ag₂Te from the Materials Project", "solid CdTe from the Materials Project", "solid SiSe₂ (structure by analogy)", "solid SiF₄ from the Materials Project", "solid Cd₄SiSe₆ from the Materials Project"]}}, "ground_state": {"method": "r²SCAN+rVV10", "program": "our DFT code", "energy_above_hull_meV_per_atom": 60, "magnetic_order": "none"}, "notes_on_the_results": {"notes": ["Aligned by the mean electrostatic potential, HSE06's valence-band top lies 0.34 eV below r²SCAN+rVV10's, and its conduction-band bottom 0.20 eV above r²SCAN+rVV10's, whose gap is 0.79 eV with the supercell's settings. These values leave out spin–orbit coupling, which narrows the ground state's gap by 0.11 eV. Unless it is said below, a deep level stays put while those edges move, so its depth changes by that edge's shift.", "The level (+1/0) is shallow: no deeper state of its electron was found by a search that began in PBEsol, and a hydrogen-like model with a calculated band mass of 0.13 free-electron masses binds it by roughly 0.015 eV. No negative state was found to be stable in the gap (though the crossing (+1/−1) lies only 0.06 eV inside the conduction band).", "At a charge of +1, it has 1 Si at 1.61 Å, where Te had 1 Si at 2.53 Å, 2 Ag at 2.75 to 2.78 Å and 1 Cd at 2.83 Å (of which 2 Ag are now 3.96 to 4.05 Å away and 1 Cd is now 3.98 Å away), and lies 1.0 Å off the site, and one Ag atom has moved 0.8 Å away from the defect's site.", "At a charge of −1 it or the atoms near it can rearrange, but the best such structure that was found misses being stable by 0.13 eV where it comes nearest: it has 1 Cd at 2.16 Å and 2 Ag at 2.38 to 2.50 Å, where Te had 1 Si at 2.53 Å, 2 Ag at 2.75 to 2.78 Å and 1 Cd at 2.83 Å (of which 1 Si is now 3.74 Å away), and lies 1.3 Å off the site, and one Cd atom has moved 1.5 Å towards the defect's site.", "These energies put the crystal 60 meV per atom above its competing phases of other formulas, so it is taken as level with them, which narrows the chemical potentials' range or fixes them.", "F₂ is taken as no richer than at 1000 K and 1 bar, and all else is at 0 K. No growth is in equilibrium with so unstable a crystal. Its own atoms' chemical potentials are on average 0.06 eV higher than those that are used, and one element's may be many times that, which would shift the formation energies, but not the levels."], "on_the_method": {"known_error": "Twenty donors' levels were 0.15 eV from measured ones on average, but the seven deeper than 0.1 eV were 0.4 off and the worst 1.4; formation energies were 0.5 eV off for Schottky and Frenkel pairs, nearly all in halides, and a like calculation of neutral oxygen vacancies was 0.8 eV off."}}, "run_times": {"this_property": ["Our DFT code, r²SCAN single point, 2 runs (8 atoms): 10 s (48 k-points) and 22 s (200 k-points) on 4 vCPUs.", "Our DFT code, r²SCAN single point with band energies, 3 runs (8 atoms, 96 k-points): from 16 s (bands at 17 k-points) to 44 s (bands at 180 k-points) on 4 vCPUs, summing to 96 s.", "Our DFT code, HSE06 single point with band energies (8 atoms, 75 k-points, bands at 2 k-points): 2.4 min on 16 vCPUs (AMD EPYC).", "Our DFT code, HSE06 single point (8 atoms, 75 k-points): 1.8 min on 16 vCPUs (AMD EPYC).", "Our DFT code, r²SCAN single point with band energies (8 atoms, 100 k-points, bands at 4 k-points): 16 s on 4 vCPUs (AMD EPYC).", "Our DFT code, r²SCAN DFPT Γ-point phonons, permittivity and Born charges with their ground state (8 atoms, 96 k-points, 648-point k-mesh for the density and further k-points of its own for the field's response): 3.2 min on 16 vCPUs (AMD EPYC).", "pydefect, finite-size charge corrections, 11 runs: 2 s each on 4 vCPUs (AMD EPYC), summing to 22 s.", "Its runs, timed or not, include those on the perfect crystal, and any on an element, but not those behind its hull of competing phases."]}}